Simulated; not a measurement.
{"formula": "CaRuF5", "space_group": "C2/c", "property": "Mössbauer parameters", "of": {"nucleus": "99Ru"}, "method": {"name": "r²SCAN", "program": "dft", "known_error": "In our tests its isomer shifts missed 11 measured ones by 0.06 mm/s on average, of a range of 1.9."}, "notes": ["The parameters are for atoms at rest. Velocities are for the γ ray of 89.4 keV. The coupling is eQVzz, for the excited level's tabulated quadrupole moment Q of +231 mb (Stone, IAEA, INDC(NDS)-0833, 2021).", "The hyperfine field rests on the calculated magnetic order, leaves out its orbital and dipolar parts, which can be as large, and isn't given as a value. In our tests on two oxides, with parallel spins, it was 0.9 and 2.9 times the measured one.", "The isomer shift is against Ru metal, from the density at the nucleus by a straight line that is fitted to the measured shifts of 11 sites. Four of those are complex ions, which we calculated in salts of our own choice. We haven't compared this nucleus's calculated couplings with measured ones.", "The gradients are those of the magnetic state, whose order, uneven filling of the orbitals or slight distortion can give a site a gradient or an asymmetry that the structure's symmetry forbids.", "The gradient at Ru depends on how its open d shell is filled, which spin–orbit coupling, left out here, can change. In our tests on four salts of Fe with nearly degenerate d orbitals, the splittings were mostly 1.6 to 3 times too large.", "The remaining notes are on the crystal's structure and ground state.", "r²SCAN can choose the wrong magnetic order, or give one to a crystal that really has none."], "caution": "The crystal's structure or ground state is in some doubt; see the notes after the results.", "structure": {"cell": {"a": 9.15, "b": 6.576, "c": 7.714, "beta": 114.95}, "sites": [["Ca", "4e", 0, 0.4579, 0.25], ["Ru", "4a", 0, 0, 0], ["F", "4e", 0, 0.1017, 0.25], ["F", "8f", 0.0106, 0.2995, 0.9697], ["F", "8f", 0.2351, 0.0201, 0.6216]], "relaxed_in": "r²SCAN", "starting_structure": "a calculated one from the Open Quantum Materials Database"}, "values": {"sites": {"Ru": {"isomer_shift_mm_per_s": -0.77, "quadrupole_coupling_mm_per_s": -1.4, "Vzz_1e21_V_per_m2": -18.1, "asymmetry": 0.61, "Vzz_axis": "towards a neighbouring F", "contact_hyperfine_field_T": null}}}, "ground_state": {"method": "r²SCAN", "program": "dft", "energy_above_hull_meV_per_atom": 35, "magnetic_order": "antiferromagnetic"}, "notes_on_the_results": {"notes": ["At Ru the calculation gives a contact hyperfine field of size 23.0 T.", "By Löwdin's projections, Ru's d orbitals hold 6.21 electrons, and dxy + dx²−y² − (dxz + dyz)/2 − dz² is −0.71, with z along the axis of Vzz. These counts move charge from anions to cations, so they compare only between sites with like neighbours, and to about 0.03 electron. A positive imbalance makes Vzz more positive, but uneven p orbitals, which aren't counted, often outweigh it.", "The remaining notes are on the crystal's structure and ground state.", "The crystal's relaxation moved far from the starting structure.", "Without a U, the gap in r²SCAN of a compound with moments on an open d shell can be several times too narrow.", "The ground state leaves out spin–orbit coupling, which is strong on Ru, and can change or remove the moments, and with them the order and any gap."]}, "run_times": {"this_property": ["r²SCAN single point with electric field gradients (28 atoms, 96 k-points, spin-polarised): 42 s on 16 vCPUs (Intel Xeon).", "r²SCAN single point (28 atoms, 96 k-points, spin-polarised): 28 s on 16 vCPUs (AMD EPYC).", "Together these used 19 vCPU-minutes."]}}